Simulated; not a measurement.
{"formula": "Ca3MnO4", "space_group": "C2/m", "property": "phonon spectrum", "method": {"name": "harmonic phonons by finite displacements in r²SCAN+U", "program": "The DFT code for the forces and phonopy 4.13 for the interpolation, with our own scripts for the force constants and sums", "known_error": "In our tests of r²SCAN on magnetic insulators, mostly with a U, the highest optical frequency at Γ, without any longitudinal shift, was typically 1% from the measured one and at worst 35% (17 crystals), and the entropy, which lacks the spins' part, up to 22% too low (4)."}, "notes": ["The force constants are from frozen waves at 8 distinct wavevectors, on a superlattice that is at least 6 Å across.", "Its magnetic state has less symmetry than its space group, as has any distortion that comes with it, which can split modes, and where it makes two kinds of one named point, the softer is listed.", "The LO–TO splitting is from Born charges and ε∞ found by perturbation theory with PBEsol+U, on the crystal as relaxed in PBEsol+U, with a U of 3.9 eV on Mn, so the longitudinal modes and the highest frequency are less sure than the rest.", "The optical frequencies at Γ are without the shift of the longitudinal modes.", "On a superlattice under 10 Å across the displacements may be off by 5% or more, since it has few of the long waves on which they rest.", "The sums over the modes are given whether or not the crystal survives to each temperature, and leave out anharmonicity, thermal expansion and the spins' part.", "An instability between the calculated wavevectors could be missed, as could a weak one to a uniform strain.", "The Debye temperature is that of a Debye spectrum with the same mean frequency, and can lie far from the usual one, which rests on the sound waves.", "The dispersion's lines are in the reciprocal axes of the conventional cell, and run from Γ up to the wave that doubles the primitive cell. A point with * is interpolated, which is least sure for the lowest branches, and can make a real mode imaginary. At ζ = 0 the longitudinal modes have their shift for that direction. On a superlattice under 10 Å across, a low mode with * can be off by half or more, as one was in our test of HfVGe. The moments make some equivalent directions unlike. Each line is only one of those, and its indices don't say which.", "Wavevectors q are in the reciprocal axes of the conventional cell.", "The remaining notes are on the crystal's structure and ground state.", "In our tests on oxides of divalent Mn or Ni, the gap in r²SCAN with a U was mostly too narrow, by up to 1.8 eV.", "r²SCAN+U can choose the wrong magnetic order, or give one to a crystal that really has none."], "values": {"has_imaginary_modes": false, "highest_frequency_cm-1": 558, "optical_frequencies_at_gamma_cm-1": [116, 134, 179, 190, 198, 225, 247, 254, 256, 265, 275, 297, 325, 352, 358, 367, 369, 374, 439, 447, 495], "highest_longitudinal_frequency_at_gamma_cm-1": 558, "frequencies_at_zone_boundary_cm-1": {"q = (1, 0, 0)": [91, 104, 119, 123, 154, 171, 184, 198, 232, 233, 239, 247, 250, 258, 301, 330, 354, 356, 358, 373, 408, 481, 533, 557], "q = (1, 0, 1/2)": [94, 127, 149, 157, 164, 172, 175, 180, 224, 247, 252, 257, 266, 281, 283, 315, 328, 354, 356, 361, 466, 470, 513, 524], "q = (0, 0, 1/2)": [99, 114, 119, 123, 152, 164, 206, 209, 224, 242, 250, 251, 261, 299, 305, 334, 346, 350, 359, 373, 437, 449, 529, 534], "q = (1/2, 1/2, 1/2)": [128, 135, 142, 184, 192, 199, 225, 226, 247, 258, 266, 274, 303, 324, 327, 341, 359, 369, 372, 378, 402, 437, 446, 498], "q = (1/2, 1/2, 0)": [131, 142, 160, 189, 209, 222, 238, 245, 257, 264, 275, 285, 303, 310, 327, 331, 346, 370, 372, 377, 415, 415, 466, 478]}, "dispersion_cm-1": {"(ζ, 0, 0)": {"ζ = 0": [0, 0, 0, 116, 137, 190, 191, 198, 225, 247, 254, 256, 265, 290, 325, 352, 358, 365, 369, 373, 432, 439, 495, 557], "ζ = 1/4*": [33, 33, 60, 115, 136, 187, 190, 196, 220, 245, 253, 256, 260, 294, 329, 352, 355, 358, 367, 370, 417, 455, 502, 558], "ζ = 1/2*": [62, 64, 115, 116, 133, 180, 185, 196, 206, 243, 252, 253, 257, 296, 321, 340, 353, 357, 361, 367, 409, 470, 516, 558], "ζ = 3/4*": [83, 91, 117, 127, 154, 176, 185, 193, 197, 240, 248, 250, 258, 277, 303, 333, 354, 356, 359, 370, 408, 478, 528, 558], "ζ = 1": [91, 104, 119, 123, 154, 171, 184, 198, 232, 233, 239, 247, 250, 258, 301, 330, 354, 356, 358, 373, 408, 481, 533, 557]}, "(0, ζ, 0)": {"ζ = 0": [0, 0, 0, 130, 134, 179, 190, 198, 225, 247, 254, 265, 275, 297, 317, 325, 358, 367, 369, 374, 439, 447, 495, 555], "ζ = 1/4*": [96, 112, 140, 149, 176, 196, 216, 236, 252, 260, 263, 268, 285, 308, 314, 333, 351, 359, 373, 390, 410, 431, 453, 541], "ζ = 1/2*": [130, 142, 154, 201, 213, 215, 238, 240, 262, 265, 271, 289, 296, 316, 320, 336, 349, 369, 375, 375, 396, 441, 450, 484], "ζ = 3/4*": [116, 128, 149, 167, 181, 189, 202, 239, 251, 253, 262, 275, 278, 296, 321, 330, 338, 365, 376, 390, 392, 442, 493, 508], "ζ = 1": [91, 104, 119, 123, 154, 171, 184, 198, 232, 233, 239, 247, 250, 258, 301, 330, 354, 356, 358, 373, 408, 481, 533, 557]}, "(0, 0, ζ)": {"ζ = 0": [0, 0, 0, 116, 153, 179, 190, 198, 225, 254, 256, 265, 270, 281, 325, 349, 352, 358, 367, 369, 439, 444, 495, 556], "ζ = 1/8*": [32, 32, 54, 116, 156, 176, 184, 201, 225, 253, 257, 266, 271, 281, 319, 348, 351, 358, 364, 373, 424, 462, 494, 555], "ζ = 1/4*": [63, 64, 105, 117, 158, 173, 175, 204, 226, 252, 259, 261, 276, 281, 309, 346, 351, 354, 359, 377, 417, 471, 499, 551], "ζ = 3/8*": [88, 92, 118, 136, 153, 160, 190, 206, 229, 249, 251, 261, 262, 292, 305, 341, 346, 350, 359, 375, 426, 460, 515, 544], "ζ = 1/2": [99, 114, 119, 123, 152, 164, 206, 209, 224, 242, 250, 251, 261, 299, 305, 334, 346, 350, 359, 373, 437, 449, 529, 534]}}, "density_of_states": {"bin_width_cm-1": 40, "percent_of_modes": [0, 1, 4, 11, 9, 10, 16, 10, 13, 11, 5, 5, 4, 2]}, "mean_frequency_cm-1": 287, "mean_frequency_by_element_cm-1": {"Ca": 249, "Mn": 155, "O": 349}, "debye_temperature_of_the_mean_frequency_K": 551, "widest_gap_cm-1": 0, "zero_point_energy_meV_per_atom": 53.5, "vibrational_free_energy_meV_per_atom": {"50 K": 53, "100 K": 52, "200 K": 43, "298 K": 26, "600 K": -68, "1000 K": -248}, "vibrational_entropy_J_per_K_mol_atoms": {"50 K": 0.7, "100 K": 4.2, "200 K": 13.3, "298 K": 21.1, "600 K": 36.9, "1000 K": 49.3}, "isochoric_heat_capacity_J_per_K_mol_atoms": {"50 K": 2.2, "100 K": 8.6, "200 K": 17.5, "298 K": 21.0, "600 K": 23.9, "1000 K": 24.5}, "isochoric_specific_heat_at_298_K_J_per_g_K": 0.703, "mean_on_site_force_constant_N_per_m": {"Ca": 163, "Mn": 92, "O": 123}, "rms_displacement_along_one_axis_at_298_K_Å": {"Ca": 0.07, "Mn": 0.089, "O": 0.079}, "rms_displacement_along_one_axis_at_0_K_Å": {"Ca": 0.044, "Mn": 0.047, "O": 0.058}, "rms_displacement_by_axis_at_298_K_Å": {"Ca": {"a": 0.07, "b": 0.068, "c": 0.07}, "Mn": {"a": 0.084, "b": 0.093, "c": 0.088}, "O": {"a": 0.078, "b": 0.079, "c": 0.079}}}, "structure": {"cell": {"a": 11.007, "b": 3.331, "c": 5.77, "beta": 99.89}, "sites": [["Ca", "2a", 0, 0, 0], ["Ca", "4i", 0.2489, 0, 0.7458], ["Mn", "2d", 0, 0.5, 0.5], ["O", "4i", 0.1198, 0, 0.3805], ["O", "4i", 0.3754, 0, 0.131]], "relaxed_in": "r²SCAN+U (U = 1.7 eV on Mn)", "starting_structure": "a calculated one from the Materials Project"}, "ground_state": {"method": "r²SCAN+U", "program": "dft", "energy_above_hull_meV_per_atom": 20, "magnetic_order": "antiferromagnetic"}, "notes_on_the_results": {"notes": ["The zone's boundary is listed only where a wave doubles the cell. The softest mode there has 90% of its kinetic energy on Mn, and moves the atoms mostly along b. Mn moves furthest.", "The spectrum has no gap wider than 6 cm⁻¹.", "The forces are those of its calculated antiferromagnetic order at 0 K."]}, "run_times": {"this_property": ["r²SCAN+U single point, 124 runs (spin-polarised): from 9 s (16 atoms, 48 k-points) to 28 s (32 atoms, 24 k-points) on 16 vCPUs (AMD EPYC), summing to 40 min.", "PBEsol+U single point, 2 runs (16 atoms, spin-polarised): 17 s (48 k-points) and 66 s (200 k-points) on 4 vCPUs.", "PBEsol+U relaxation (16 atoms, 48 k-points, spin-polarised, 5 steps): 46 s on 4 vCPUs (Intel Xeon Platinum 8124M).", "PBEsol+U single point with band energies, 3 runs (16 atoms, 200 k-points, spin-polarised): from 9 s (bands at 30 k-points) to 72 s (bands at 61 k-points) on 16 vCPUs (AMD EPYC), summing to 1.9 min.", "PBEsol+U DFPT permittivity and Born charges with their ground state (16 atoms, 48 k-points, further k-points of its own for the field's response, spin-polarised): 31 s on 16 vCPUs (AMD EPYC).", "phonopy, phonon spectrum and thermal properties from given force constants (8 atoms): 3 s on 4 vCPUs (AMD EPYC).", "phonopy, phonon density of states from given force constants (8 atoms): 2 s on 4 vCPUs (AMD EPYC).", "phonopy, phonon dispersion from given force constants (8 atoms): 1 s on 4 vCPUs (AMD EPYC).", "Together these used 12 vCPU-hours."]}}